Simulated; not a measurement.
{"formula": "GaAlSb2", "space_group": "P-4m2", "property": "a dopant's or impurity's charge states, levels and formation energy", "of": {"defect": "Se on Sb's site"}, "series": ["Guests on Sb's site in GaAlSb2 (P-4m2)", "Se on Sb's site in different crystals"], "results": {"r²SCAN+rVV10": {"method": {"name": "r²SCAN+rVV10 supercell at one k-point, searched from several starting structures in PBEsol, corrected for its size, and set against HSE06's band edges, with the energies of the states that are stable or nearly so from a larger supercell of 96 atoms at four k-points", "program": "VASP 6.6.1 for the supercells and the alignment of the band edges, and our DFT code for the host's permittivities, gap in HSE06 and competing phases, with our own scripts for the search, the relaxations and the size correction", "known_error": "As it's run here, 16 levels of single donors were 0.12 eV from measured ones on average, or 39% of their mean depth. It gave no value for 4 more, which may be the harder ones. The tests of the method as it's run here weren't blind: the calculation, and our rules for which values count, were refined after results on those cases had been seen, though nothing was fitted to them. With earlier builds and no larger supercell, a blind test missed our pass mark on 20 donors, whose depths were 0.15 eV from measured ones on average (75% of the mean depth). Formation energies were checked only for 8 interstitial 3d metals in Si, and were 0.43 eV (16%) from measured ones on average, and mostly too low.", "formation_energies": "They are VASP's, all shifted by under 0.01 eV, which is our DFT code's difference from it on single points at a charge of +1, each with its own elements. That is because VASP's PAW files here are lighter."}, "values": {"host_band_gap_in_HSE06_eV": 1.09, "stable_charges": [1, 0], "transition_levels": [{"charges": "+1/0", "rests_on": "a hydrogen-like model with r²SCAN's band mass", "above_valence_band_eV": 1.08, "below_conduction_band_eV": 0.01, "kind": "shallow donor"}], "formation_energy_with_fermi_level_at_valence_band_top_eV": {"+1": 0.19, "0": 1.27, "-1": 2.69}, "formation_energy_with_fermi_level_in_mid_gap_eV": 0.73, "growth_for_these_energies": {"favours_the_defect": "most", "chemical_potentials_from_elements_at_0_K_eV": {"Se": -1.61, "Sb": -0.41}, "in_equilibrium_with": ["elemental Ga", "solid GaSb from the Materials Project", "solid AlSb from the Materials Project", "solid Al₂Se₃ from the Materials Project"]}}, "bader_charges": {"method": "Bader's partition of r²SCAN+rVV10's density in our DFT code, on VASP's structures and spins, in units of e. They are usually much smaller than formal charges.", "by_the_cell's_charge": {"+1": {"guest": -1.23, "atom_that_it_replaces": -1.12, "nearest_neighbours": [{"element": "Ga", "count": 2, "mean_charge": 0.51, "in_the_perfect_crystal": 0.4}, {"element": "Al", "count": 2, "mean_charge": 1.89, "in_the_perfect_crystal": 1.84}]}}}, "second_code": {"method": "Our DFT code repeated the stable states in r²SCAN+rVV10 as single points on VASP's structures and spins, with its own PAW files and its own energies of the elements. It then searched each for a lower electronic state, with the spin free and the atoms held. The structures, the band edges, any change in a larger supercell and any hydrogen-like estimate are taken from the first calculation, so those aren't checked.", "formation_energy_from_the_elements_in_mid_gap": {"VASP_eV": -0.46, "dft_eV": -0.46, "difference_as_percent": 0.6}, "search_by_charge": {"+1": "It found no state more than 0.05 eV lower."}}}, "HSE06": {"method": {"name": "HSE06 supercell at one k-point, with the atoms relaxed from where r²SCAN+rVV10 left them after a search in PBEsol, and corrected for its size, with r²SCAN+rVV10's changes of energy in a larger supercell of 96 atoms at four k-points", "program": "Our DFT code, after the semilocal runs in VASP 6.6.1, with our own scripts for the search, the relaxations and the size correction", "known_error": "As it's run here, 19 levels of single donors were 0.10 eV from measured ones on average, or 32% of their mean depth. It gave no value for 1 more, which may be the harder ones. The tests of the method as it's run here weren't blind: the calculation, and our rules for which values count, were refined after results on those cases had been seen, though nothing was fitted to them. With an earlier build of VASP, no larger supercell and the atoms held, a blind test missed our pass mark on 20 donors, whose depths were 0.13 eV from measured ones on average (59% of the mean depth)."}, "values": {"host_band_gap_eV": 1.09, "stable_charges": [1, 0], "transition_levels": [{"charges": "+1/0", "rests_on": "a hydrogen-like model with r²SCAN's band mass", "above_valence_band_eV": 1.08, "below_conduction_band_eV": 0.01, "kind": "shallow donor"}]}}, "DD-RSH-CAM": {"method": {"name": "DD-RSH-CAM supercell at one k-point, with the atoms relaxed from where r²SCAN+rVV10 left them after a search in PBEsol, and corrected for its size, with r²SCAN+rVV10's changes of energy in a larger supercell of 96 atoms at four k-points", "program": "Our DFT code, after the semilocal runs in VASP 6.6.1, with our own scripts for the search, the relaxations and the size correction", "known_error": "As it's run here, 20 levels of single donors were 0.15 eV from measured ones on average, or 50% of their mean depth, and mostly too deep. The tests of the method as it's run here weren't blind: the calculation, and our rules for which values count, were refined after results on those cases had been seen, though nothing was fitted to them. With an earlier build of VASP, no larger supercell and the atoms held, a blind test missed our pass mark on 17 donors, whose depths were 0.19 eV from measured ones on average (79% of the mean depth)."}, "values": {"host_band_gap_eV": 1.16, "stable_charges": [1, 0], "transition_levels": [{"charges": "+1/0", "above_valence_band_eV": 1.09, "below_conduction_band_eV": 0.07, "doubt": "One of its states may have a widely spread carrier, so it is less sure"}]}}}, "agreement": "The functionals r²SCAN+rVV10, HSE06 and DD-RSH-CAM agree that this defect can turn positive (a donor level), and that it is stable at a charge of +1 and 0. A level counts here however deep it is, and needn't dope the crystal. The one level that can be compared is (+1/0): r²SCAN+rVV10, HSE06 and DD-RSH-CAM put it 99%, 99% and 94% of the way up their gaps, and differ by 5% of the gap. In r²SCAN+rVV10 and HSE06 it is taken as shallow, with a hydrogen-like model's depth. These results aren't independent: the hybrids start from r²SCAN+rVV10's structures and spins, or from each other's, and try no other charge, and r²SCAN+rVV10 takes HSE06's band edges.", "formation_energy_from_the_elements_in_mid_gap": {"about": "The guest comes from its element at 0 K, and any atom that it replaces returns to its own, so no compound limits their chemical potentials. The Fermi level is in the middle of HSE06's gap, and each method has its own lowest charge there. The elements have r²SCAN's structures and magnetic orders in each method, but for weak moments and moves worth under 0.05 eV, and any change that r²SCAN found in a larger supercell is added in each. Unless it's noted otherwise, the r²SCAN and rev-vdW-DF2 values are VASP's, shifted by our DFT code's difference from it on single points in r²SCAN. The HSE06 value comes from the same code and supercells as its levels, with no dispersion forces. The rev-vdW-DF2 value comes from single points in VASP on r²SCAN's structures and spins, at each charge within 0.5 eV of the lowest in r²SCAN. HSE06's and rev-vdW-DF2's formation energies haven't been checked against measurements.", "r²SCAN+rVV10": {"program": "VASP, shifted towards our DFT code", "charge": 1, "energy_eV": -0.46}, "HSE06": {"program": "our DFT code", "charge": 1, "energy_eV": -0.41, "by_charge_with_fermi_level_at_valence_band_top_eV": {"+1": -0.96}}, "rev-vdW-DF2": {"program": "VASP, shifted towards our DFT code", "charge": 1, "energy_eV": -0.56}, "agreement": {"on_the_sign": "they agree", "spread_eV": 0.15, "spread_as_percent_of_the_mean_size": 31}}, "explaining_quantities": {"about": "These are for the first supercell, and the charges that came out stable, except those whose energy is only an estimate. Each functional relaxes from the last one's structure, and stops once it's predicted to gain under 8 meV more (16 in r²SCAN, after its first step), so distances may be a few hundredths of an Å off its own minimum, or still the last one's. One k-point can split bonds that should be equal, by as much as 6% for a soft centre in a narrow gap, and so a splitting of that size doesn't show a real distortion. A guest's move off its site may be false too. Orbitals are Kohn–Sham ones at the supercell's one k-point, which misses the band edges, and count from that functional's own valence-band top with no correction for the cell's charge, so they aren't transition levels. The nearest atoms needn't all be bonded.", "host_band_edges_on_r²SCAN+rVV10's_structure_with_the_mean_potentials_aligned": {"r²SCAN+rVV10": {"valence_band_top_eV": 0.0, "conduction_band_bottom_eV": 0.73}, "HSE06": {"valence_band_top_eV": -0.23, "conduction_band_bottom_eV": 0.86}}, "host_static_permittivity_in_r²SCAN_principal_values": [13.6, 13.6, 13.6], "r²SCAN+rVV10": {"moments_and_shares": "within VASP's atomic spheres", "nearest_atoms_of_the_replaced_atom_Å": {"Ga": [2.65, 2.65], "Al": [2.66, 2.66]}, "by_charge": {"+1": {"no_atom_moved_in_this_functional": true, "nearest_atoms_Å": {"Al": [2.55, 2.56], "Ga": [2.66, 2.69]}, "guest_off_its_site_Å": 0.01, "largest_move_of_a_host_atom_Å": 0.11, "the_cell's_moment_μB": 0, "highest_filled_orbital": {"eV": -0.25, "percent_on_the_guest": 2}, "lowest_empty_orbital": {"eV": 1.13, "percent_on_the_guest": 9}}}}, "HSE06": {"moments_and_shares": "Hirshfeld's and Voronoi's, in our DFT code", "nearest_atoms_of_the_replaced_atom_Å": {"Ga": [2.65, 2.65], "Al": [2.66, 2.66]}, "by_charge": {"+1": {"no_atom_moved_in_this_functional": true, "nearest_atoms_Å": {"Al": [2.55, 2.55], "Ga": [2.66, 2.69]}, "guest_off_its_site_Å": 0.01, "largest_move_of_a_host_atom_Å": 0.11, "the_cell's_moment_μB": 0, "highest_filled_orbital": {"eV": -0.28, "percent_on_the_guest": 1}, "lowest_empty_orbital": {"eV": 1.52, "percent_on_the_guest": 7}}}}, "DD-RSH-CAM": {"moments_and_shares": "Hirshfeld's and Voronoi's, in our DFT code", "nearest_atoms_of_the_replaced_atom_Å": {"Al": [2.65, 2.65], "Ga": [2.66, 2.66]}, "by_charge": {"+1": {"no_atom_moved_in_this_functional": true, "nearest_atoms_Å": {"Al": [2.54, 2.55], "Ga": [2.67, 2.69]}, "guest_off_its_site_Å": 0.01, "largest_move_of_a_host_atom_Å": 0.11, "the_cell's_moment_μB": 0, "highest_filled_orbital": {"eV": -0.27, "percent_on_the_guest": 1}, "lowest_empty_orbital": {"eV": 1.56, "percent_on_the_guest": 7}}, "0": {"no_atom_moved_in_this_functional": true, "nearest_atoms_Å": {"Al": [2.53, 2.54], "Ga": [2.64, 2.66]}, "guest_off_its_site_Å": 0.02, "largest_move_of_a_host_atom_Å": 0.12, "the_cell's_moment_μB": 1, "moment_on_the_guest_μB": 0.08, "highest_filled_orbital": {"eV": 1.18, "percent_on_the_guest": 8}, "lowest_empty_orbital": {"eV": 1.69, "percent_on_the_guest": 6}}}}}, "structure": {"host": {"relaxed_in": "r²SCAN+rVV10", "relaxed_by": "our DFT code", "cell": {"a": 4.338, "c": 6.129}, "sites": [["Ga", "1a", 0, 0, 0], ["Al", "1c", 0.5, 0.5, 0.5], ["Sb", "2g", 0, 0.5, 0.2487]], "starting_structure": "an ordered model of a disordered alloy, made by putting other elements into a structure from the Materials Project or the Crystallography Open Database and relaxing it with the learned potential PET-OMat"}, "defect_in_r²SCAN+rVV10": {"supercell_vectors_Å": [[-4.338, -8.677, -6.129], [4.338, -8.677, 6.129], [-8.677, 4.338, 6.129]], "the_16_nearest_atoms_from_the_guest_by_charge_Å": {"+1": [["Al", -2.07, 0.0, 1.5], ["Al", 2.08, -0.01, 1.49], ["Ga", 0.0, -2.19, -1.51], ["Ga", 0.02, 2.22, -1.52], ["Sb", 4.28, -0.01, -0.03], ["Sb", -4.29, 0.02, 0.01], ["Sb", -2.18, -2.13, -3.02], ["Sb", -2.17, 2.15, -3.02], ["Sb", 2.17, -2.14, -3.03], ["Sb", -2.13, 2.16, 3.06], ["Sb", 2.14, 2.16, 3.05], ["Sb", -2.14, -2.15, 3.06], ["Sb", 2.18, 2.15, -3.03], ["Sb", 2.13, -2.17, 3.06], ["Sb", -0.02, -4.34, 0.03], ["Sb", 0.02, 4.36, 0.03]]}}}, "notes": {"on all the methods": ["Charges from +1 to −3 were calculated, in a supercell of 48 atoms whose images lie 11.5 Å apart. There, at one mean-value k-point, away from Γ, VASP relaxed 42 defect structures with PBEsol, and then, with r²SCAN+rVV10, the best at each charge that the defect held. A relaxation stops, often at its first step in the second functional, once it is predicted to gain under 4 meV more in the first or 8 meV in the second (16 after its first step), and that gain is counted. One that runs out of steps may have up to 50 meV left. The size correction (after Kumagai and Oba) uses a static permittivity of 13.6. Of the structures in PBEsol, 20 began from random distortions, at charges of +1, 0 and −1. Where PBEsol left other forms near the best there, the lowest few were relaxed in r²SCAN+rVV10 too. That stage found no clearly lower state that is counted.", "Only the nearest neighbours are listed, so longer bonds may be left out.", "Every value leaves out spin–orbit coupling, which in r²SCAN+rVV10 narrows the host's gap by 0.21 eV (28%).", "The host was relaxed with its symmetry kept. On a coarser k-mesh that both codes took, VASP's gap with the supercell's PAW files differs from our DFT code's in HSE06 by +0.032 eV (+2.9%), and in DD-RSH-CAM by +0.132 eV (+11.2%). The conduction-band bottom is set by our DFT code's gap, so depths below it from VASP's cells would change by as much against VASP's own.", "DD-RSH-CAM's share of exact exchange comes from the electronic permittivity in r²SCAN, and wasn't made self-consistent. Fitted to the screening in the random-phase approximation on r²SCAN's bands, its inverse range is 1.15 Å⁻¹.", "The search can still miss a lower structure. In 91 settled defects of a random sample, twelve further random starting structures at each charge that they held lowered the least energy at some Fermi level by over 0.1 eV in 11, in r²SCAN's first supercell. The median of those falls was 0.4 eV (17% of the gap), and the largest 1.9 eV. Counting unstable charges too, 27 of 424 states fell by over 0.1 eV. This record's values include no such further random structures.", "To scale any error here, 0.1 eV is 9.1% of this crystal's gap in HSE06. The tests and other runs of ours that the methods' notes cite mostly used earlier builds of the programs."], "on r²SCAN+rVV10": ["Aligned by the mean electrostatic potential, HSE06's valence-band top lies 0.23 eV below r²SCAN+rVV10's, and its conduction-band bottom 0.13 eV above r²SCAN+rVV10's, whose gap is 0.73 eV with the supercell's settings. Unless it is said below, a deep level stays put while those edges move, so its depth changes by that edge's shift.", "With r²SCAN+rVV10, VASP also relaxed the states that are stable or nearly so in a larger supercell, of 96 atoms whose images lie 15.0 Å apart, and corrected them likewise. That changed their energies by +0.02 eV at +1, −0.16 eV at 0 and +0.11 eV at −1. In that cell they and the perfect crystal were last relaxed with four k-points in place of one, which by itself changed their energies by up to 0.03 eV, except that a state with a trapped or a widely spread carrier kept one, and takes that change from a state without it. The results include those changes, while the structures are the first cell's. Any other charge takes the change of the nearest one that was repeated. Counting from the valence-band top, the first cell alone gave (+1/0) shallow, about 0.01 eV from the conduction-band bottom by a hydrogen-like model.", "The level (+1/0) is shallow: no deeper state of its electron was found by a search that began in PBEsol, and a hydrogen-like model with a calculated band mass of 0.14 free-electron masses binds it by roughly 0.01 eV. No negative state was found to be stable in the gap (though the crossing (+1/−1) lies only 0.16 eV inside the conduction band).", "At a charge of +1, it has 2 Al at 2.56 Å and 2 Ga at 2.66 to 2.69 Å, where Sb had 2 Ga at 2.65 Å and 2 Al at 2.66 Å.", "At a charge of −1 it or the atoms near it can rearrange, but the best such structure that was found misses being stable by 0.32 eV where it comes nearest: it has 2 Al at 2.48 to 2.53 Å and 2 Ga at 2.54 to 2.83 Å, where Sb had 2 Ga at 2.65 Å and 2 Al at 2.66 Å, and lies 0.3 Å off the site, and one Ga atom has moved 1.7 Å off its site.", "These energies put the crystal 4 meV per atom above its competing phases of other formulas, which is within the functional's error, so it is taken as level with them, which narrows the chemical potentials' range or fixes them.", "With the Fermi level at the valence-band top, the formation energy is 4.64 eV at a charge of −2 and 6.43 eV at −3. By these runs those charges are never stable, and in a larger cell the defect may not keep them.", "The chemical potentials rest on energies at 0 K in r²SCAN+rVV10, by our DFT code, of the elements, the host and any competing phases, each relaxed within its symmetry and searched for lower magnetic states in small cells. Those phases were picked from lists of known and predicted crystals by earlier calculations and learned potentials' estimates, so one may have been missed. Unmeasured cells that seem to be only the host with a little of the guest weren't counted."], "on HSE06": ["Our DFT code then relaxed the perfect cell and five of the defect's structures in HSE06, on the same lattice but without dispersion forces. The perfect cell's atoms moved by up to 0.01 Å, which gained 0.00 eV, and the defect's structures were given the same moves beforehand. The valence-band top and the gap of 1.09 eV are HSE06's by our DFT code for the crystal's own cell, whose atoms were relaxed likewise, but on a k-mesh and with its symmetry kept. That hardly changed the gap.", "At each structure's end our DFT code searched for a lower electronic state, with the net spin free. The atoms were held in that search, so it can miss a state that is lower only once they have moved. For the states that count it found none more than 0.03 eV lower.", "With r²SCAN+rVV10, VASP also relaxed the states that are stable or nearly so in a larger supercell, of 96 atoms whose images lie 15.0 Å apart, and corrected them likewise. That changed their energies by +0.02 eV at +1, −0.16 eV at 0 and +0.11 eV at −1. In that cell they and the perfect crystal were last relaxed with four k-points in place of one, which by itself changed their energies by up to 0.03 eV, except that a state with a trapped or a widely spread carrier kept one, and takes that change from a state without it. HSE06 wasn't run in that cell, and its energies at those charges are given the same changes. Any other charge takes the change of the nearest one that was repeated.", "As the Fermi level rises through the gap, the defect's charge goes from +1 to 0. (+1/0) is shallow: no deeper state of its electron was found, and a hydrogen-like model with a calculated band mass of 0.14 free-electron masses binds it by roughly 0.01 eV. No negative state was found to be stable in the gap (though the crossing (+1/−1) lies only 0.17 eV inside the conduction band).", "Counting from the valence-band top, the study from r²SCAN+rVV10's energies, in the same gap, has (+1/0) shallow, about 0.01 eV from the conduction-band bottom by a hydrogen-like model.", "At a charge of +1, it has 2 Al at 2.55 Å and 2 Ga at 2.66 to 2.69 Å, where Sb had 2 Ga at 2.65 Å and 2 Al at 2.66 Å.", "At a charge of −1 it can rearrange, but the best such structure that was found misses being stable by 0.35 eV where it comes nearest: it has 2 Al at 2.47 to 2.53 Å and 2 Ga at 2.54 to 2.85 Å, where Sb had 2 Ga at 2.65 Å and 2 Al at 2.66 Å, and lies 0.3 Å off the site, and one Ga atom has moved 1.7 Å off its site.", "The defect's own relaxation in HSE06 gained 0.00 eV at +1, 0.00 eV at 0, 0.01 eV at −1, 0.01 eV at −2 and 0.02 eV at −3.", "A shallow level's depth isn't the hybrid's own, since the model takes the mass and permittivity that the study in r²SCAN used."], "on DD-RSH-CAM": ["Our DFT code then relaxed the perfect cell and five of the defect's structures in DD-RSH-CAM, on the same lattice but without dispersion forces. The perfect cell's atoms moved by up to 0.02 Å, which gained 0.02 eV, and the defect's structures were given the same moves beforehand. The valence-band top and the gap of 1.16 eV are DD-RSH-CAM's by our DFT code for the crystal's own cell, whose atoms were relaxed likewise, but on a k-mesh and with its symmetry kept. That narrowed the gap by 0.01 eV. DD-RSH-CAM's share of exact exchange falls from 100% at short range to 8% at long range, which is the inverse of the crystal's electronic permittivity, and is half way between at 0.4 Å.", "A carrier is widely spread in the hybrid. Such an electron's level is less sure.", "At each structure's end our DFT code searched for a lower electronic state, with the net spin free. The atoms were held in that search, so it can miss a state that is lower only once they have moved. For the states that count it found none more than 0.03 eV lower.", "With r²SCAN+rVV10, VASP also relaxed the states that are stable or nearly so in a larger supercell, of 96 atoms whose images lie 15.0 Å apart, and corrected them likewise. That changed their energies by +0.02 eV at +1, −0.16 eV at 0 and +0.11 eV at −1. In that cell they and the perfect crystal were last relaxed with four k-points in place of one, which by itself changed their energies by up to 0.03 eV, except that a state with a trapped or a widely spread carrier kept one, and takes that change from a state without it. DD-RSH-CAM wasn't run in that cell, and its energies at those charges are given the same changes. Any other charge takes the change of the nearest one that was repeated.", "As the Fermi level rises through the gap, the defect's charge goes from +1 to 0. (+1/0) lies 1.09 eV above the valence-band top and 0.07 eV below the conduction-band bottom. No negative state was found to be stable in the gap (though the crossing (0/−1) lies only 0.28 eV inside the conduction band).", "Counting from the valence-band top, the study from r²SCAN+rVV10's energies, in HSE06's gap of 1.1 eV, has (+1/0) shallow, about 0.01 eV from the conduction-band bottom by a hydrogen-like model.", "At a charge of +1, it has 2 Al at 2.55 Å and 2 Ga at 2.67 to 2.69 Å, where Sb had 2 Al at 2.65 Å and 2 Ga at 2.66 Å. At a charge of 0, with one unpaired electron and 47% of the atoms' spin on two Ga, one Se and two Sb, it has 2 Al at 2.53 Å and 2 Ga at 2.65 Å, where Sb had 2 Al at 2.65 Å and 2 Ga at 2.66 Å.", "At a charge of −1 it can rearrange, but the best such structure that was found misses being stable by 0.28 eV where it comes nearest: it has 2 Al at 2.46 to 2.52 Å and 2 Ga at 2.54 to 2.84 Å, where Sb had 2 Al at 2.65 Å and 2 Ga at 2.66 Å, and lies 0.3 Å off the site, and one Ga atom has moved 1.7 Å off its site.", "The defect's own relaxation in DD-RSH-CAM gained 0.00 eV at +1, 0.00 eV at 0, 0.02 eV at −1, 0.02 eV at −2 and 0.03 eV at −3. At a charge of 0 a carrier has a wide orbital, which in so small a cell gains up to 0.14 eV too much by exchange with itself, so it may be bound that much less."]}, "run_times": ["HSE06 single point, with a search for lower states, in our DFT code (48 atoms): 128 s on 8 vCPUs (AMD EPYC).", "HSE06 relaxation, with a search for lower states, in our DFT code, 6 runs (48 atoms): 73 to 446 s each on 8 vCPUs (AMD EPYC, Intel Xeon).", "HSE06 band edges of the host in our DFT code (4 atoms): 7 s on 16 vCPUs (AMD EPYC).", "HSE06 relaxation of the host's own cell in our DFT code (4 atoms): 20 s on 8 vCPUs (Intel Xeon).", "HSE06 band edges of the host in our DFT code (4 atoms): 28 s on 8 vCPUs (Intel Xeon).", "DD-RSH-CAM single point, with a search for lower states, in our DFT code (48 atoms): 149 s on 8 vCPUs (AMD EPYC).", "DD-RSH-CAM relaxation, with a search for lower states, in our DFT code, 6 runs (48 atoms): 109 to 1,458 s each on 8 vCPUs (AMD EPYC, Intel Xeon).", "DD-RSH-CAM band edges of the host in our DFT code (4 atoms): 7 s on 16 vCPUs (AMD EPYC).", "DD-RSH-CAM relaxation of the host's own cell in our DFT code (4 atoms): 11 s on 8 vCPUs (AMD EPYC).", "DD-RSH-CAM band edges of the host in our DFT code (4 atoms): 43 s on 8 vCPUs (Intel Xeon).", "HSE06 single point of a reference in our DFT code, 2 runs (2 to 3 atoms): 17 to 18 s each on 8 vCPUs (AMD EPYC).", "r²SCAN+rVV10 single point, with a search for lower states, in our DFT code, 2 runs (48 atoms): 42 to 68 s each on 8 vCPUs (AMD EPYC).", "r²SCAN+rVV10 single point of a reference in our DFT code, 2 runs (2 to 3 atoms): 3 to 10 s each on 8 vCPUs (AMD EPYC)."]}